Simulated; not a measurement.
{"formula": "YIrGa3", "space_group": "P2_1/m", "property": "electric field gradients and quadrupole couplings", "method": {"name": "r²SCAN", "program": "dft", "known_error": "These runs use's own PAW data, which differ from the ground state's."}, "notes": ["The gradients are for atoms at rest. Vzz is the tensor's principal value of largest size. A coupling is the size of eQVzz/h, for the isotope's tabulated quadrupole moment Q (Stone, IAEA, INDC(NDS)-0833, 2021). A site's number counts its element's sites in the structure's order.", "Spin–orbit coupling is left out, which can move the gradients at and beside Ir. In our tests it moved some heavy elements' by next to nothing, and Bi's in Bi₂Se₃ by over half."], "caution": "Some of these results are doubtful; see the notes after them.", "structure": {"cell": {"a": 6.636, "b": 4.19, "c": 6.824, "beta": 104.8}, "sites": [["Y", "2e", 0.1763, 0.25, 0.2106], ["Ir", "2e", 0.7384, 0.25, 0.4421], ["Ga", "2e", 0.0964, 0.25, 0.6855], ["Ga", "2e", 0.4863, 0.25, 0.6586], ["Ga", "2e", 0.6621, 0.25, 0.066]], "relaxed_in": "r²SCAN", "starting_structure": "a calculated one from the Alexandria database"}, "values": {"sites": {"Y": {"Vzz_1e21_V_per_m2": 5.73, "asymmetry": 0.05}, "Ir": {"Vzz_1e21_V_per_m2": 14.8, "asymmetry": 0.85, "Vzz_axis": "along a", "isotope": "191Ir", "quadrupole_coupling_size_MHz": 292, "highest_NQR_line_MHz": 162}, "Ga1": {"Vzz_1e21_V_per_m2": 3.12, "asymmetry": 0.92, "isotope": "69Ga", "quadrupole_coupling_size_MHz": 12.9, "highest_NQR_line_MHz": 7.3}, "Ga2": {"Vzz_1e21_V_per_m2": 7.97, "asymmetry": 0.44, "isotope": "69Ga", "quadrupole_coupling_size_MHz": 32.9, "highest_NQR_line_MHz": 17.0}, "Ga3": {"Vzz_1e21_V_per_m2": -12.8, "asymmetry": 0.26, "isotope": "69Ga", "quadrupole_coupling_size_MHz": 52.7, "highest_NQR_line_MHz": 26.7}}}, "ground_state": {"method": "r²SCAN", "program": "dft", "energy_above_hull_meV_per_atom": 116, "magnetic_order": "none"}, "notes_on_the_results": {"notes": ["By Löwdin's projections in the DFT code, Ir's d orbitals hold 8.13 electrons, and dxy + dx²−y² − (dxz + dyz)/2 − dz² is 0.00, with z along the axis of Vzz. These counts move charge from anions to cations, so they compare only between sites with like neighbours, and to about 0.03 electron. A positive imbalance makes Vzz more positive, but uneven p orbitals, which aren't counted, often outweigh it.", "The gradient at Ir is less sure than the known error says.", "At Y, Ga1, Ga2 and Ga3, a coarser mesh of k-points may change the gradient by up to a quarter, or by 0.04 × 10²¹ V/m² where it is small.", "Where the asymmetry is near 1, Vzz's sign and axis say little.", "The remaining notes are on the crystal's structure and ground state.", "Another structure of this formula, one from Alexandria in space group Pm-3m, lies 73 meV per atom below the crystal."]}, "run_times": {"this_property": ["r²SCAN single point with electric field gradients (10 atoms, 2,112 k-points): 47 s on 16 vCPUs (Intel Xeon).", "r²SCAN single point with electric field gradients on a coarser k-mesh as a check (10 atoms, 1,024 k-points): 2.2 min on 4 vCPUs (Intel Xeon).", "r²SCAN single point (10 atoms, 480 k-points): 30 s on 16 vCPUs (Intel Xeon).", "Together these used 29 vCPU-minutes."]}}